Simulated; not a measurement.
{"formula": "NiPd2Bi4", "space_group": "C2/m", "property": "plasma frequency and Fermi velocity", "method": {"name": "r²SCAN", "program": "The DFT code and BoltzTraP2 26.3.1", "known_error": "In our tests on 28 metals, its plasma frequencies missed the measured ones by 13% in the median and were mostly too high, most of all in the magnets Fe and FeSn, at 1.7 and 2.6 times the measured."}, "notes": ["BoltzTraP2 interpolated the bands from 952 irreducible k-points. The sums over the Fermi surface are at 300 K, without spin–orbit coupling. The plasma frequency is Drude's, unscreened. All electrons are taken to have one mean free path λ, which isn't calculated. Correlations that make electrons heavier are left out."], "structure": {"cell": {"a": 13.122, "b": 4.141, "c": 7.102, "beta": 122.08}, "sites": [["Ni", "2a", 0, 0, 0], ["Pd", "4i", 0.2529, 0, 0.2642], ["Bi", "4i", 0.1137, 0, 0.4515], ["Bi", "4i", 0.3814, 0, 0.0459]], "relaxed_in": "r²SCAN", "starting_structure": "a calculated one from the Alexandria database"}, "values": {"plasma_frequency_eV": 5.43, "rms_fermi_velocity_1e5_m_per_s": 7.33, "resistivity_times_mean_free_path_1e-16_ohm_m2": 13.2, "lowest_plasma_frequency_eV": 4.73, "highest_plasma_frequency_eV": 6.11, "resistivity_times_mean_free_path_along_best_axis_1e-16_ohm_m2": 10.7, "resistivity_times_mean_free_path_along_worst_axis_1e-16_ohm_m2": 16.5}, "ground_state": {"method": "r²SCAN", "program": "dft", "energy_above_hull_meV_per_atom": 31, "magnetic_order": "none"}, "notes_on_the_results": {"notes": ["The plasma frequency is 6.11 eV along b, 5.36 at 6° from c and 4.73 at 6° from the normal to the bc plane, with a root mean square of 5.43. On their own k-mesh, these sums have 0.49 states per eV and atom at the Fermi level.", "The resistivity times λ is 10.7 × 10⁻¹⁶ Ω m² along b, 13.6 at 8° from c and 16.5 at 8° from the normal to the bc plane, with a harmonic mean of 13.2."]}, "run_times": {"this_property": ["r²SCAN single point with band energies, 5 runs (7 atoms, 288 k-points): from 13 s (bands at 144 k-points) to 33 s (bands at 320 k-points) on 16 vCPUs (Intel Xeon), summing to 1.8 min.", "BoltzTraP2, band interpolation and Boltzmann transport, 3 runs (7 atoms, 7 bands): from 9 s (144 irreducible k-points) to 11 s (952 irreducible k-points) on 4 vCPUs (AMD EPYC), summing to 30 s.", "Together these used 31 vCPU-minutes."]}}